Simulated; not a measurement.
{"formula": "YSc3O6", "space_group": "Ia-3", "property": "elastic stiffness", "method": {"name": "r²SCAN, from the stresses under strains of about 1% with the atoms relaxed, at 0 K", "program": "dft", "known_error": "In our tests of r²SCAN on semiconductors and insulators without moments, the bulk modulus was typically 6% from the measured one (167 crystals), and the shear modulus 4%, mostly too high (57)."}, "notes": ["The constants are the independent ones, in Voigt's notation.", "The first three moduli are a polycrystal's, as Hill's means of Reuss's and Voigt's bounds, and they give the sound speeds and the Debye temperature. The hydrostatic bulk modulus is a single crystal's, in the limit of zero pressure. The minimum conductivity is Cahill's estimate of what vibrations alone would carry in the same solid fully disordered, at high temperature, and isn't the crystal's.", "An elastically stable crystal can still have unstable vibrations.", "The remaining notes are on the crystal's structure and ground state.", "The gap in r²SCAN is typically 20 to 30% too narrow, by our tests."], "values": {"bulk_modulus_GPa": 175, "shear_modulus_GPa": 79.5, "young_modulus_GPa": 207, "poisson_ratio": 0.3, "elastically_stable": true, "elastic_constants_GPa": {"C11": 270, "C12": 128, "C44": 85.7}, "density_g_per_cm3": 4.21, "hydrostatic_bulk_modulus_GPa": 175, "bulk_modulus_bounds_GPa": [175, 175], "shear_modulus_bounds_GPa": [79.2, 79.8], "universal_anisotropy_index": 0.04, "bulk_over_shear_modulus": 2.2, "young_moduli_along_x_y_z_GPa": [188, 188, 188], "linear_compressibilities_along_x_y_z_per_TPa": [1.9, 1.9, 1.9], "longitudinal_sound_speed_km_per_s": 8.18, "transverse_sound_speed_km_per_s": 4.35, "mean_sound_speed_km_per_s": 4.86, "debye_temperature_K": 621, "minimum_lattice_thermal_conductivity_W_per_m_K": 1.7}, "structure": {"cell": {"a": 10.032}, "sites": [["Y", "8a", 0, 0, 0], ["Sc", "24d", 0.2804, 0, 0.25], ["O", "48e", 0.1022, 0.1484, 0.6318]], "relaxed_in": "r²SCAN", "starting_structure": "an ordered model of a disordered alloy, made by putting other elements into a structure from the Materials Project or the Crystallography Open Database and relaxing it with the learned potential PET-OMat"}, "ground_state": {"method": "r²SCAN", "program": "dft", "energy_above_hull_meV_per_atom": 33, "magnetic_order": "none"}, "run_times": {"this_property": ["r²SCAN relaxation in a fixed cell for the elastic constants, 3 runs (40 atoms, 32 k-points): from 10 s (1 step) to 33 s (5 steps) on 16 vCPUs (AMD EPYC), summing to 73 s."]}}